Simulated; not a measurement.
{"formula": "Na2ICl", "space_group": "R-3m", "property": "orbital make-up of the electronic states", "method": {"name": "r²SCAN+rVV10, with Löwdin's projections of the states", "program": "our DFT code", "known_error": "In our tests on 61 crystals, our DFT code and VASP agreed within 0.05 eV on a centre and 1 point on a share nine times in ten, but another choice of orbitals often changes a share by 10 to 60% of itself, and typically moves a centre by 0.1 eV, or by 0.3 for an early metal's d and 0.7 for a metal's p."}, "notes": ["Our DFT code projects the states on free atoms' orbitals, made orthogonal by Löwdin's method, and our own script averages over energy, so counts and shares are approximate.", "A shell's centre is the mean energy of the middle 80% of its filled states, over all its element's atoms, and its marks are the means around their 10% and 90% points. Its count includes its share of the bonds, so a formally empty shell has one too.", "Energies are from the valence-band top, and states are counted down to −17 eV. A shell may have gaps between its marks, so its centre is a mean and needn't be a level. Weight in a distant band can pull a mark far out, and the centre too.", "The shares of the highest filled and the lowest empty state are means over any states that are degenerate with them. Those within 0.3 eV can differ, since a flatter band nearby can outweigh that state.", "These states are calculated without spin–orbit coupling, which would split I 5p.", "The remaining notes are on the crystal's structure and ground state.", "The gap of a halide in r²SCAN+rVV10 is typically 25 to 35% too narrow, by our tests.", "With spin–orbit coupling a gap in r²SCAN+rVV10 is usually too narrow, so it needn't be nearer the real one than the gap without."], "caution": "Some of these results are doubtful; see the notes after them.", "structure": {"cell": {"a": 4.248, "c": 20.729}, "sites": [["Na", "6c", 0, 0, 0.2393], ["I", "3a", 0, 0, 0], ["Cl", "3b", 0, 0, 0.5]], "relaxed_in": "r²SCAN+rVV10", "starting_structure": "a calculated one from the Alexandria database"}, "values": {"filled_shells": {"I 5p": {"electrons_per_atom": 5.7, "centre_eV": -1.2, "lower_mark_eV": -2.4, "upper_mark_eV": -0.4}, "Cl 3p": {"electrons_per_atom": 5.8, "centre_eV": -2.7, "lower_mark_eV": -3.2, "upper_mark_eV": -1.9}}, "shares_within_0.3_eV_of_the_valence_band_top_percent": {"I 5p": 99, "the rest": 1}, "shares_within_0.3_eV_of_the_conduction_band_bottom_percent": {"I 5p": 2, "Cl 3p": 1, "the rest": 97}, "shares_of_the_highest_filled_state_percent": {"I 5p": 99}, "shares_of_the_lowest_empty_state_percent": {"the rest": 100}}, "ground_state": {"method": "r²SCAN+rVV10", "program": "our DFT code", "energy_above_hull_meV_per_atom": 36, "magnetic_order": "none"}, "notes_on_the_results": {"notes": ["The rest of the states lies in shells that aren't named, such as most elements' outer s, or in no orbital, as between the atoms. At the conduction-band bottom it is so large that the named shells are a poor description. Most metals' empty p shells aren't projected on, so their neighbours' counts and shares take in part of that weight."]}, "run_times": {"this_property": ["Our DFT code, r²SCAN+rVV10 single point with density of states (4 atoms, 7×7×7 k-mesh, 15×15×15 k-mesh for the density of states): 9 s on 16 vCPUs (Intel Xeon)."]}}